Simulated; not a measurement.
{"formula": "Sc3Pd2Si4", "space_group": "C2/m", "property": "relaxed structure and formation energy", "method": {"name": "r²SCAN", "program": "dft", "known_error": "On alloys and other crystals with few anions or none in our tests, it missed measured formation enthalpies by 0.05 eV per atom and volumes by 1.5% on average. Its competing phases and elements may have used any of our builds. Put on one zero, their energies agreed within 0.13 meV per atom in nine of ten, but about one magnetic run in fifty ended in another state."}, "notes": ["A learned potential took the relaxation's first steps, and DFT finished it. No distortion of lower symmetry was looked for, except any that an order of spins or orbitals brings, so the crystal may be unstable against one.", "The hull is built from a list of measured and predicted phases of these elements, in the same method. Most of those were relaxed by a learned potential and then loosely by DFT, which in a few left the potential's cell as it was.", "In our tests the cohesive energies of 22 transition metals missed by 0.4 eV per atom on average, and a compound carries its elements' errors in proportion.", "The states at the Fermi level are averaged over about 0.1 eV.", "A label such as Sc1 counts that element's sites, in the structure's order.", "The formation energy is relative to hcp Sc (ferromagnetic in r²SCAN, unlike the real metal; the moments lower that metal by about 40 meV per Sc atom), fcc Pd (ferromagnetic in r²SCAN, unlike the real metal; the moments lower that metal by about 10 meV per Pd atom) and diamond Si.", "Our list of phases has no other structure of this formula, so none was compared."], "values": {"formation_energy_eV_per_atom": -0.878, "energy_above_hull_meV_per_atom": 45, "cohesive_energy_eV_per_atom": 5.21, "band_gap_eV": 0.0, "states_at_fermi_level_per_eV_per_atom": 0.34, "unenhanced_sommerfeld_coefficient_mJ_per_K2_per_mol_of_atoms": 0.8, "density_g_per_cm3": 5.05, "volume_Å3_per_atom": 16.8, "magnetic_order": "none", "dimensions_of_bonding": 3, "is_polar": false, "nearest_neighbours_Å": {"Pd–Si": 2.38, "Sc–Si": 2.71}, "neighbours": {"Sc1": "8 Si (4 at 2.92, 2 at 3.03 and 2 at 3.08 Å), 4 Pd at 3.41 Å and 4 Sc at 3.64 Å", "Sc2": "7 Si at 2.71 to 2.91 Å, 4 Pd (2 at 2.92, 1 at 2.94 and 1 at 3.04 Å) and 3 Sc (1 at 3.26 and 2 at 3.64 Å) [1 more Si at 3.43 Å]", "Pd": "4 Si (1 at 2.38, 2 at 2.40 and 1 at 2.57 Å), 6 Sc (4 at 2.92 to 3.04 and 2 at 3.41 Å) and 2 Pd at 3.05 Å", "Si1": "3 Pd (2 at 2.40 and 1 at 2.57 Å), 1 Si at 2.40 Å and 5 Sc (2 at 2.79, 2 at 2.91 and 1 at 3.03 Å)", "Si2": "1 Pd at 2.38 Å, 2 Si at 2.41 Å and 6 Sc at 2.71 to 3.08 Å"}, "lowest_mixture_of_other_formulas": [{"formula": "Sc5Pd4Si6", "space_group": "Immm", "share_of_atoms": 0.833, "formation_energy_eV_per_atom": -0.992}, {"formula": "ScSi", "space_group": "Cmcm", "share_of_atoms": 0.111, "formation_energy_eV_per_atom": -0.87, "structure_is_from": "the Materials Project"}, {"formula": "Si", "share_of_atoms": 0.056}], "energy_above_that_mixture_meV_per_atom": 45}, "structure": {"cell": {"a": 10.244, "b": 4.008, "c": 7.79, "beta": 109.06}, "sites": [["Sc", "2a", 0, 0, 0], ["Sc", "4i", 0.3761, 0, 0.3049], ["Pd", "4i", 0.3178, 0, 0.6501], ["Si", "4i", 0.0756, 0, 0.4099], ["Si", "4i", 0.2816, 0, 0.9369]], "relaxed_in": "r²SCAN", "before_relaxation": {"source": "a calculated one from the Open Quantum Materials Database", "space_group": "C2/m", "cell": {"a": 10.264, "b": 4.017, "c": 7.82, "beta": 109.48}, "sites": [["Sc", "2a", 0, 0, 0], ["Sc", "4i", 0.3755, 0, 0.3042], ["Pd", "4i", 0.3184, 0, 0.6505], ["Si", "4i", 0.0741, 0, 0.4087], ["Si", "4i", 0.2825, 0, 0.9374]]}}, "notes_on_the_results": {"notes": ["The relaxed crystal is itself among the listed phases, one from OQMD.", "No lower state came from starting with parallel spins."]}, "run_times": {"relaxation_and_ground_state": ["The learned potential PET-MAD, first guess at the structure, which DFT may not use (9 atoms): 10 s on 4 vCPUs (AMD EPYC).", "r²SCAN single point, 2 runs (9 atoms): 11 s (240 k-points, light settings) and 12 s (72 k-points, spin-polarised) on 4 vCPUs.", "r²SCAN single point, 3 runs (9 atoms): from 5 s (576 k-points) to 9 s (240 k-points, spin-polarised, light settings) on 16 vCPUs (AMD EPYC), summing to 20 s.", "r²SCAN relaxation (9 atoms, 288 k-points, 5 steps): 8 s on 16 vCPUs (AMD EPYC).", "r²SCAN single point with band energies (9 atoms, 288 k-points, bands at 432 k-points): 16 s on 16 vCPUs (AMD EPYC).", "Together these used 14 vCPU-minutes."]}}